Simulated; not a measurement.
{"formula": "Ta4BC", "space_group": "P2/m", "property": "relaxed structure and formation energy", "method": {"name": "r²SCAN", "program": "our DFT code", "known_error": "On alloys and other crystals with few anions or none in our tests, it missed measured formation enthalpies by 0.05 eV per atom and volumes by 1.5% on average. Its competing phases and elements may have used any of our builds. Put on one zero, their energies agreed within 0.13 meV per atom in nine of ten, but about one magnetic run in fifty ended in another state."}, "notes": ["A learned potential took the relaxation's first steps, and DFT finished it. No distortion of lower symmetry was looked for, except any that an order of spins or orbitals brings, so the crystal may be unstable against one.", "The values with spin–orbit coupling rest on a further run, with no atom moved. All the others leave it out. In our tests on six compounds, our DFT code and VASP differed by 0.01 eV per atom on average in the coupling's effect on the formation energy.", "The hull is built from a list of measured and predicted phases of these elements, in the same method. Most of those were relaxed by a learned potential and then loosely by DFT, which in a few left the potential's cell as it was.", "In our tests the cohesive energies of 22 transition metals missed by 0.4 eV per atom on average, and a compound carries its elements' errors in proportion.", "The states at the Fermi level are averaged over about 0.1 eV.", "A label such as Ta1 counts that element's sites, in the structure's order.", "The formation energy is relative to bcc Ta, α-rhombohedral B and graphite.", "Our list of phases has no other structure of this formula, so none was compared."], "structure": {"cell": {"a": 4.992, "b": 3.125, "c": 5.449, "beta": 90.92}, "sites": [["Ta", "2m", 0.2533, 0, 0.3396], ["Ta", "2n", 0.2592, 0.5, 0.8343], ["B", "1a", 0, 0, 0], ["C", "1f", 0, 0.5, 0.5]], "relaxed_in": "r²SCAN", "before_relaxation": {"source": "a calculated one from the Alexandria database", "space_group": "P2/m", "cell": {"a": 5.013, "b": 3.143, "c": 5.472, "beta": 90.47}, "sites": [["Ta", "2m", 0.2523, 0, 0.3379], ["Ta", "2n", 0.2591, 0.5, 0.8321], ["B", "1a", 0, 0, 0], ["C", "1f", 0, 0.5, 0.5]]}}, "values": {"formation_energy_eV_per_atom": -0.574, "energy_above_hull_meV_per_atom": 85, "cohesive_energy_eV_per_atom": 8.18, "band_gap_eV": 0.0, "states_at_fermi_level_per_eV_per_atom": 0.51, "unenhanced_sommerfeld_coefficient_mJ_per_K2_per_mol_of_atoms": 1.2, "density_g_per_cm3": 14.59, "volume_Å3_per_atom": 14.16, "magnetic_order": "none", "formation_energy_with_spin_orbit_eV_per_atom": -0.585, "band_gap_with_spin_orbit_eV": 0.0, "states_at_fermi_level_with_spin_orbit_per_eV_per_atom": 0.54, "dimensions_of_bonding": 3, "is_polar": false, "nearest_neighbours_Å": {"Ta–C": 2.2, "Ta–B": 2.22}, "neighbours": {"Ta1": "2 C at 2.20 Å, 1 B at 2.22 Å and 12 Ta at 3.00 to 3.17 Å", "Ta2": "1 C at 2.22 Å, 2 B at 2.23 Å and 12 Ta at 2.98 to 3.18 Å", "B": "6 Ta (2 at 2.22 and 4 at 2.23 Å) [BTa₆ octahedron]", "C": "6 Ta (4 at 2.20 and 2 at 2.22 Å) [CTa₆ octahedron]"}, "lowest_mixture_of_other_formulas": [{"formula": "Ta2C", "space_group": "P-3m1", "share_of_atoms": 0.5, "formation_energy_eV_per_atom": -0.698, "structure_is_from": "the Materials Project"}, {"formula": "Ta3B2", "space_group": "P4/mbm", "share_of_atoms": 0.417, "formation_energy_eV_per_atom": -0.741, "structure_is_from": "the Materials Project"}, {"formula": "Ta", "space_group": "P-42_1m", "share_of_atoms": 0.083, "formation_energy_eV_per_atom": -0.01, "lies_below_the_elements_reference": true, "structure_is_from": "the Materials Project"}], "energy_above_that_mixture_meV_per_atom": 85}, "notes_on_the_results": {"notes": ["No lower state came from starting with parallel spins."]}, "run_times": {"relaxation_and_ground_state": ["The learned potential PET-MAD, first guess at the structure, which DFT may not use (6 atoms): 13 s on 4 vCPUs (Intel Xeon).", "Our DFT code, r²SCAN single point, 5 runs (6 atoms): from 7 s (400 k-points, light settings) to 26 s (1,000 k-points) on 4 vCPUs, summing to 73 s.", "Our DFT code, r²SCAN relaxation (6 atoms, 450 k-points, 8 steps): 7 s on 16 vCPUs (AMD EPYC).", "Our DFT code, r²SCAN single point with band energies (6 atoms, 504 k-points, bands at 668 k-points): 5 s on 16 vCPUs (AMD EPYC).", "Our DFT code, r²SCAN single point with density of states (6 atoms, 216 k-points, 1,728-point k-mesh for the density of states): 6 s on 16 vCPUs (AMD EPYC).", "Our DFT code, r²SCAN+SOC single point with density of states (6 atoms, 216 k-points, 1,728-point k-mesh for the density of states): 12 s on 16 vCPUs (AMD EPYC).", "Together these used 14 vCPU-minutes."]}}